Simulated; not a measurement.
{"formula": "Li2B6O9F2", "space_group": "Cc", "property": "dielectric response", "method": {"name": "r²SCAN perturbation theory, at 0 K", "program": "dft", "known_error": "In our tests against measurements, in r²SCAN, electronic permittivities of main-group and closed-shell compounds were typically 4% too high (65 crystals), and static ones under 20 were 4% off (85, mostly measured at room temperature)."}, "notes": ["The indices and the reflectance, at normal incidence, hold well below the gap and above the vibrations, and the polarisability is by Clausius and Mossotti's relation. A single permittivity is a mean over directions, and the single index and the reflectance follow from the mean electronic permittivity. The principal indices are listed lowest first, and the birefringence is their spread.", "Tensors have x along a and y in the plane of a and b, and a Born tensor is that of the atom at its site's listed position, with a row for each direction of the field. An element's sites are numbered in the structure's order.", "The listed frequencies are harmonic, at Γ and transverse, with each degenerate set given once. Stability away from Γ wasn't calculated.", "The static permittivity is for a cell that keeps its shape, so it leaves out any part from a piezoelectric strain.", "The remaining notes are on the crystal's structure and ground state.", "The gap in r²SCAN is typically 20 to 30% too narrow, by our tests."], "structure": {"cell": {"a": 4.817, "b": 16.19, "c": 10.027, "beta": 91.91}, "sites": [["Li", "4a", 0, 0.036, 0], ["Li", "4a", 0.0807, 0.2545, 0.17], ["B", "4a", -0.007, 0.0951, 0.707], ["B", "4a", 0.039, 0.3683, 0.6027], ["B", "4a", 0.2295, 0.2573, 0.4608], ["B", "4a", 0.245, 0.4663, 0.765], ["B", "4a", 0.3429, 0.1634, 0.8754], ["B", "4a", 0.4835, 0.148, 0.3419], ["O", "4a", 0.0235, 0.269, 0.3651], ["O", "4a", 0.1549, 0.4178, 0.868], ["O", "4a", 0.1813, 0.153, 0.7664], ["O", "4a", 0.192, 0.4442, 0.6355], ["O", "4a", 0.2514, 0.3057, 0.5701], ["O", "4a", 0.342, 0.1174, 0.9892], ["O", "4a", 0.3822, 0.1636, 0.2157], ["O", "4a", 0.3951, 0.4656, 0.3027], ["O", "4a", 0.4248, 0.1974, 0.4483], ["F", "4a", 0.1241, 0.054, 0.6004], ["F", "4a", 0.2654, 0.3597, 0.1516]], "relaxed_in": "r²SCAN", "starting_structure": "a calculated one from the Materials Project"}, "values": {"static_permittivity": 4.73, "electronic_permittivity": 2.26, "ionic_permittivity": 2.46, "refractive_index": 1.5, "principal_refractive_indices": [1.473, 1.505, 1.534], "birefringence": 0.061, "reflectance_below_the_gap": 0.041, "electronic_polarisability_Å3_per_formula_unit": 13.8, "static_permittivity_tensor": [[4.9, 0, -0.01], [0, 4.77, 0], [-0.01, 0, 4.51]], "electronic_permittivity_tensor": [[2.18, 0, 0.05], [0, 2.27, 0], [0.05, 0, 2.34]], "born_charges_e": [{"site": "Li1", "mean": 1.1, "tensor": [[1.05, 0.08, -0.02], [0.05, 1.08, 0.06], [-0.01, -0.07, 1.16]]}, {"site": "Li2", "mean": 1.12, "tensor": [[1.12, 0, 0.07], [-0.02, 1.06, 0.09], [0.08, 0.1, 1.18]]}, {"site": "B1", "mean": 2.5, "tensor": [[2.46, 0.51, 0.04], [0.28, 2.73, -0.17], [0.28, 0.38, 2.3]]}, {"site": "B2", "mean": 2.38, "tensor": [[2.11, 0, 0.09], [0.04, 2.2, 0.18], [-0.03, 0.4, 2.83]]}, {"site": "B3", "mean": 2.09, "tensor": [[2.1, -0.87, 0.41], [-0.92, 2.01, 0.35], [0.13, 0.84, 2.16]]}, {"site": "B4", "mean": 2.05, "tensor": [[1.36, 0.99, -0.04], [1.03, 2.47, 0.13], [0.06, 0.16, 2.31]]}, {"site": "B5", "mean": 2.06, "tensor": [[1.96, 0.71, 0.73], [0.7, 1.72, -0.08], [0.62, -0.34, 2.52]]}, {"site": "B6", "mean": 2.15, "tensor": [[1.46, -0.95, -0.14], [-0.92, 2.34, 0.47], [0.07, 0.51, 2.66]]}, {"site": "O1", "mean": -1.43, "tensor": [[-1.71, 0.75, -0.49], [0.72, -1.29, 0.05], [-0.43, -0.07, -1.3]]}, {"site": "O2", "mean": -1.41, "tensor": [[-1.11, -0.86, 0.2], [-0.88, -1.86, 0.31], [0.14, 0.3, -1.27]]}, {"site": "O3", "mean": -1.57, "tensor": [[-1.68, -0.58, -0.79], [-0.58, -1.29, -0.37], [-0.81, -0.35, -1.73]]}, {"site": "O4", "mean": -1.48, "tensor": [[-1.03, -0.47, -0.16], [-0.54, -1.55, -0.47], [-0.2, -0.56, -1.84]]}, {"site": "O5", "mean": -1.53, "tensor": [[-1.3, 0.46, 0.04], [0.45, -1.57, -0.49], [0.15, -0.77, -1.71]]}, {"site": "O6", "mean": -1.49, "tensor": [[-1.26, -0.2, -0.48], [-0.2, -1.08, 0.22], [-0.43, 0.39, -2.14]]}, {"site": "O7", "mean": -1.51, "tensor": [[-1.12, 0.32, 0.11], [0.31, -1.08, -0.1], [0.06, -0.15, -2.34]]}, {"site": "O8", "mean": -1.55, "tensor": [[-1.26, 0.83, 0.05], [0.85, -2.14, -0.07], [-0.05, 0.07, -1.25]]}, {"site": "O9", "mean": -1.57, "tensor": [[-1.32, 0.84, 0.36], [0.8, -1.8, -0.69], [0.39, -0.88, -1.58]]}, {"site": "F1", "mean": -0.95, "tensor": [[-0.76, 0.03, 0.22], [0.06, -0.93, -0.26], [0.23, -0.39, -1.16]]}, {"site": "F2", "mean": -0.96, "tensor": [[-1.07, -0.29, -0.2], [-0.35, -1.03, -0.23], [-0.25, -0.15, -0.78]]}], "infrared_active_frequencies_cm-1": [59, 59, 81, 81, 89, 89, 107, 110, 126, 132, 134, 156, 160, 160, 169, 178, 186, 195, 204, 225, 232, 242, 249, 254, 257, 271, 300, 313, 316, 318, 322, 324, 334, 345, 347, 368, 369, 373, 389, 403, 403, 412, 416, 419, 448, 459, 460, 476, 483, 507, 522, 538, 539, 552, 563, 588, 597, 617, 626, 635, 648, 659, 662, 675, 677, 685, 692, 704, 707, 729, 757, 760, 764, 777, 782, 795, 817, 899, 924, 927, 941, 942, 948, 990, 991, 993, 1005, 1012, 1028, 1059, 1061, 1072, 1116, 1177, 1184, 1258, 1266, 1327, 1337, 1365, 1368, 1386, 1398, 1405, 1437, 1443, 1449, 1463, 1485, 1528, 1567], "permittivity_that_each_adds": [0.11, 0.05, 0.0, 0.02, 0.02, 0.05, 0.0, 0.01, 0.0, 0.0, 0.0, 0.0, 0.01, 0.0, 0.0, 0.02, 0.01, 0.03, 0.01, 0.02, 0.14, 0.16, 0.11, 0.01, 0.04, 0.07, 0.02, 0.02, 0.02, 0.08, 0.07, 0.08, 0.0, 0.02, 0.01, 0.04, 0.01, 0.0, 0.04, 0.01, 0.0, 0.01, 0.03, 0.02, 0.0, 0.03, 0.01, 0.01, 0.0, 0.02, 0.02, 0.0, 0.01, 0.01, 0.0, 0.0, 0.0, 0.01, 0.02, 0.0, 0.0, 0.01, 0.0, 0.0, 0.0, 0.03, 0.02, 0.02, 0.01, 0.0, 0.01, 0.0, 0.02, 0.0, 0.0, 0.0, 0.02, 0.0, 0.03, 0.0, 0.04, 0.0, 0.02, 0.06, 0.02, 0.06, 0.05, 0.07, 0.03, 0.05, 0.0, 0.01, 0.0, 0.02, 0.02, 0.06, 0.06, 0.03, 0.03, 0.03, 0.0, 0.06, 0.02, 0.01, 0.0, 0.01, 0.01, 0.0, 0.0, 0.01, 0.0], "other_optical_frequencies_cm-1": [], "highest_polar_longitudinal_frequency_cm-1": 1576}, "ground_state": {"method": "r²SCAN", "program": "dft", "energy_above_hull_meV_per_atom": 0, "magnetic_order": "none"}, "notes_on_the_results": {"notes": ["Of the 2.46 that the ions add to the mean permittivity, 0.16 comes from the vibration at 242 cm⁻¹ (kinetic energy 79% Li and 15% O). The lowest vibration that adds 0.1 or more is at 59 cm⁻¹ (50% O, 37% F and 12% B), and adds 0.11. The polar vibrations' mean frequency, weighted by what each adds and taken over inverse squares, is 179 cm⁻¹.", "The lowest optical vibration's kinetic energy is 50% O, 37% F and 12% B, and the highest one's 68% B and 32% O."]}, "run_times": {"this_property": ["r²SCAN DFPT Γ-point phonons, permittivity and Born charges with their ground state (38 atoms, 30 k-points, further k-points of its own for the field's response): 99 s on 16 vCPUs (AMD EPYC)."]}}